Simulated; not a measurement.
{"material": "amorphous Ge₄₈Se₂₇Te₂₅", "family": "infrared chalcogenide glasses", "design": {"base": "Ge", "second": "Se", "second_percent": 27, "third": "Te", "third_percent": 25, "fourth": null, "fourth_percent": 0}, "nominal_atomic_percent": {"Ge": 48.0, "Se": 27.0, "Te": 25.0}, "method": "A learned potential (a NEP) cooled 6 melts of about 100 atoms (starting temperature 1200 K) at 0.7 K/ps, under 0.3 GPa, and another, PET-MAD, annealed them. r²SCAN+rVV10 then relaxed each glass's atoms and volume at 0 K. The melts were cooled under a load, which was chosen to bring six trial glasses near their measured densities. So fast a quench leaves more disorder than a real glass has, and the composition may really crystallise or unmix. VASP then calculated the cells in r²SCAN+rVV10 at one k-point, without spin. A cell counts as relaxed if no force is over 0.15 eV/Å. A learned potential proposes how the ions follow a strain or a field, and directions in which it slides are pinned. That can leave one cell's modulus a fifth too high. The moduli are Voigt's averages, an upper bound. Neighbours are counted within 0.4 Å of the sum of their covalent radii but not across four-membered rings, and their means are over the atoms. The mean bond length averages each kind of bond's median. The formation energy is from the elements' crystals and molecules, whose runs had their own cutoff and k-meshes, with no correction. The electrons' responses are plain r²SCAN's. The spectrum is of independent electrons on a finer mesh, with the empty bands raised by HSE06's shift. Tauc's line is fitted where α is 100,000 to 400,000 per cm. The index is at 1550 nm, from that spectrum alone. The index leaves out the defects' absorption, below the Tauc gap or under 0.25 eV in r²SCAN. A nearly gapless cell's index can be a fifth from the others'.", "check_against_measurements": {"summary": "Against measurements on chalcogenide films and glasses, this method's mean error, and its root-mean-square error in a change, were: density 3% low and 4% (32 cases, and 1 with no value); Young's modulus 14% low and 20% (32 cases); index 7% high and 11% (18 cases); dielectric constant κ 4% high and 24% (8 cases, and 2 with no value); Tauc gap 22% low and 29% (27 cases). Over amorphous materials of all sorts, they were 1% high and 2% for 50 bond lengths, and 1% high and 13% for 53 coordination numbers. Between like materials the Tauc gap did no better than predicting no change. There were too few cases to judge dielectric constant κ. No formation energy or thermal conductivity was compared.", "properties": {"density": {"bar": "met", "least_change_taken_as_resolved": "10%"}, "Young's modulus": {"bar": "missed, with an error in a change of 20%, against a bar of 13% and 44% for predicting no change", "least_change_taken_as_resolved": "22%"}, "refractive index": {"bar": "missed, with an error in a change of 11%, against a bar of 3.5% and 22% for predicting no change", "least_change_taken_as_resolved": "13%"}, "mean bond length": {"bar": "missed, with an error in a change of 2.7% among films, against a bar of 2% and 22% for predicting no change", "least_change_taken_as_resolved": "4%"}, "mean coordination number": {"bar": "missed, with an error in a change of 13% (15% among films), against a bar of 10% and 69% for predicting no change", "least_change_taken_as_resolved": "17%"}}, "failed": {"Tauc gap, between like materials": "an error in a change of 29%, against a bar of 9% and 24% for predicting no change"}}, "remarks": ["Tauc's line is fitted to the cells' mean r²SCAN spectrum of independent electrons, raised by that much, where α is 100,000 to 400,000 cm⁻¹."], "caution": "Some of these results are doubtful; see the notes after them.", "density_g_per_cm3": {"mean": 5.164, "standard_error": 0.027, "cells": 6}, "youngs_modulus_gpa": {"mean": 28.595, "standard_error": 1.083, "cells": 6}, "refractive_index": {"mean": 4.222, "standard_error": 0.034, "cells": 4}, "static_dielectric_constant": {"mean": 26.849, "standard_error": 1.538, "cells": 4}, "tauc_gap_ev": {"mean": 0.621, "standard_error": 0.026, "cells": 4}, "mean_coordination": {"mean": 2.953, "standard_error": 0.013, "cells": 6}, "mean_bond_length_angstrom": {"mean": 2.606, "standard_error": 0.013, "cells": 6}, "formation_energy_ev_per_atom": {"mean": -0.034, "standard_error": 0.002, "cells": 6}, "reuss_lower_bound_on_youngs_modulus_gpa": 26.309, "neighbours": {"Ge": {"Ge": {"number": 0.792, "median_distance_angstrom": 2.565}, "Se": {"number": 1.372, "median_distance_angstrom": 2.492}, "Te": {"number": 1.309, "median_distance_angstrom": 2.738}}, "Se": {"Ge": {"number": 2.438, "median_distance_angstrom": 2.492}}, "Te": {"Ge": {"number": 2.513, "median_distance_angstrom": 2.738}}}, "spectrum": {"note": "Near and below the gap it includes the defect states that so fast a quench leaves.", "photon_energy_ev": [0.1, 0.6, 1.1, 1.6, 2.1, 2.6, 3.1, 3.6], "epsilon_2": [0.0, 2.728, 6.01, 8.203, 11.144, 12.365, 13.645, 14.287]}, "notes_on_the_results": {"remarks": ["Cell 2's response to a field is kept, but is doubtful. Its gap in r²SCAN is under 0.25 eV on the spectrum's finer mesh, and defect levels often inflate such a cell's ε∞, which here is 17.8.", "Where a cell's gap on that mesh is over 0.25 eV, ε∞ is 13.4, 14.7, 14.3.", "HSE06's highest filled and lowest empty levels at Γ, which may be a defect's, lie 0.89, 0.53, 0.81, 0.73 eV apart in the cells. It puts the six levels on each side of the gap 0.31 eV further apart, on average, than r²SCAN does.", "The cells' own indices are 4.163, 4.233, 4.314, 4.190, and those cells' mean density is 5.148 g/cm³.", "These cells' mean spectrum absorbs at the index's wavelength (α is about 40,000 cm⁻¹), so that figure is the real part."]}, "run_times": ["melt and quench on a learned NEP in LAMMPS, and an anneal on PET-MAD-S 1.6, 6 runs (100 atoms): 1,049 to 1,143 s each on 4 vCPUs (AMD EPYC).", "r²SCAN+rVV10 relaxation in VASP, 6 runs (100 atoms): 428 to 808 s each on 16 vCPUs (AMD EPYC, Intel Xeon).", "r²SCAN response to a field in VASP, 4 runs (100 atoms): 1,419 to 2,614 s each on 16 vCPUs (AMD EPYC, Intel Xeon).", "r²SCAN+rVV10 force constants in VASP, 4 runs (100 atoms): 515 to 632 s each on 16 vCPUs (AMD EPYC, Intel Xeon).", "r²SCAN+rVV10 elastic constants in VASP, 6 runs (100 atoms): 758 to 1,431 s each on 16 vCPUs (AMD EPYC, Intel Xeon).", "HSE06 levels in VASP, 4 runs (100 atoms): 149 to 218 s each on 16 vCPUs (AMD EPYC, Intel Xeon).", "r²SCAN optical spectrum in VASP, 4 runs (100 atoms): 401 to 683 s each on 16 vCPUs (AMD EPYC, Intel Xeon)."]}